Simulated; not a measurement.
{"formula": "ZnFe2O4", "space_group": "Fd-3m", "property": "relaxed structure and ground state", "method": {"name": "r²SCAN+D4", "program": "dft", "in_general": "The crystal is relaxed with density functional theory in a plane-wave PAW code, using r²SCAN+D4, with spin. That is r²SCAN, a meta-GGA functional, with the D4 correction for dispersion forces. DFT starts from a learned potential's guess (PET-MAD or PET-OMat) where that lies near the starting structure, and from the starting structure too where the guess goes far. A few collinear magnetic orders are tried wherever a moment survives, and the relaxation keeps the starting symmetry unless such an order lowers it. All this is at 0 K, for perfectly ordered crystals, without zero-point energy, spin–orbit coupling or a Hubbard U. D4 adds an attraction between pairs of atoms, whose strength goes by their elements, their numbers of neighbours and their estimated charges, and a term for triples. For many elements the pairs' strength can change abruptly with the number of neighbours, which put steps of up to 40 meV per atom in the energies of their measured crystals as we scaled the cells. Such steps turned up with Be, Na, Mg, K, Ca, Cr, Mn, Fe, Co, Ni, Rb, Sr, Tc, Ru, Pd, In, Sn, Cs, Ba, Eu, Re, Os, Tl and Pb, though seldom with some of them. Smaller ones, of up to about 7 meV per atom, also turned up with some of the other elements, most often Mo and W."}, "notes": ["The dispersion term of r²SCAN+D4 can change abruptly with an atom's number of neighbours. As we scaled measured crystals' cells, this put steps of up to 39 meV per atom in the energies of some with Fe. We didn't check this crystal or its elements' references for such a step. One could make its cell and energy wrong."], "structure": {"origin_choice": 2, "cell": {"a": 8.468}, "sites": [["Zn", "8a", 0.125, 0.125, 0.125], ["Fe", "16d", 0.5, 0.5, 0.5], ["O", "32e", 0.26, 0.26, 0.26]], "relaxed_in": "r²SCAN+D4", "starting_structure": "a measured one from the Crystallography Open Database", "before_relaxation": {"space_group": "Fd-3m", "origin_choice": 2, "cell": {"a": 8.441}, "sites": [["Zn", "8a", 0.125, 0.125, 0.125], ["Fe", "16d", 0.5, 0.5, 0.5], ["O", "32e", 0.2605, 0.2605, 0.2605]]}}, "values": {"volume_Å3_per_atom": 10.84, "density_g_per_cm3": 5.27, "formation_energy_eV_per_atom": -1.69, "band_gap_eV": 1.34, "least_direct_gap_eV": 1.34, "magnetic_order": "antiferromagnetic", "net_spin_moment_μB_per_formula_unit": 0.0, "largest_atomic_spin_moment_μB": 3.91}, "measured": ["Measured at an unlisted temperature: a = 8.441 Å (Levy et al., Physics and Chemistry of Minerals, 2000; COD 9006893). The relaxed volume is 1.0% larger. In the measured cell, the relaxed fractional coordinates put every atom within 0.01 Å of its measured place."], "notes_on_the_results": {"notes": ["Relaxed ZnFe₂O₄: space group Fd-3m, 14 atoms in the primitive cell, 10.84 Å³ per atom, 5.27 g/cm³", "Neighbours: Zn has 4 O at 1.98 Å [ZnO₄ tetrahedron]. Fe has 6 O at 2.04 Å [FeO₆ octahedron, angles 85 to 95°]. O has 1 Zn at 1.98 Å and 3 Fe at 2.04 Å. The shortest Fe–Fe distance is 2.99 Å, Zn–Fe 3.51 Å and Zn–Zn 3.67 Å.", "Formation energy: −1.690 eV per atom, from hcp Zn (space group P6_3/mmc), ferromagnetic bcc Fe (space group Im-3m) and O₂ molecules.", "Magnetism: antiferromagnetic, with no net moment. Spins are opposed in 2/3 of the Fe–Fe pairs at 2.99 Å. The spins form (210) layers 0.9 Å apart, two up and two down. The moments within atomic spheres, whose radii are about 0.4 of each atom's shortest bond and so grow with it, are Fe ±3.91, O ±0.10 μB.", "This is the lowest state found from six collinear starts. On the structure relaxed from parallel spins, rougher runs with fewer k-points give the states these energies in meV per Fe, by the share of Fe–Fe pairs that are opposed: this order (2/3 at 2.99 Å and 1/3 at 5.18 Å), −26; 1/3 at 2.99 Å and 2/3 at 5.18 Å, −22; 2/3 at 2.99 Å and 2/3 at 5.18 Å, −15.6; half at 2.99 Å and half at 5.18 Å, −12.0; parallel, 0. With each relaxed and with the full k-points, this state lies 28 meV per Fe below parallel spins. The list leaves out the state without moments, which lies at +1542.", "This order strains the crystal by up to 0.4%, which is averaged out in the structure above.", "Band gap (r²SCAN+D4): 1.34 eV, direct. That is in the zone of the magnetic cell, which is twice as large as the crystal's primitive cell and folds its bands."]}, "run_times": {"this_calculation": ["r²SCAN+D4 single point, 11 runs: from 4 s (14 atoms, 5×5×5 k-mesh, light settings) to 70 s (28 atoms, 54 k-points, spin-polarised, light settings) on 4 vCPUs (Intel Xeon), summing to 5.6 min.", "r²SCAN+D4 single point (28 atoms, 150 k-points, spin-polarised): 81 s on 16 vCPUs (Intel Xeon).", "r²SCAN+D4 relaxation (14 atoms, 5×5×5 k-mesh, spin-polarised, 16 steps): 1.8 min on 4 vCPUs (Intel Xeon).", "r²SCAN+D4 relaxation (28 atoms, 36 k-points, spin-polarised, 16 steps): 6.6 min on 16 vCPUs (Intel Xeon).", "r²SCAN+D4 single point with band energies, 2 runs (28 atoms, 150 k-points, spin-polarised): 97 s (bands at 64 k-points) and 2.2 min (bands at 14 k-points) on 16 vCPUs (Intel Xeon).", "Together these used 3.6 vCPU-hours."]}}